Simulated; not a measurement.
{"formula": "LiBa2GaS4", "space_group": "P2_1/m", "property": "infrared spectrum", "method": {"name": "r²SCAN+rVV10, from the harmonic vibrations at Γ and the Born charges, with the response to a field in r²SCAN", "program": "dft", "known_error": "In our tests of r²SCAN on 200 measured infrared and Raman lines of 41 crystals, half of the frequencies were within 1.6% and nine in ten within 7%, soft ones worst, but no intensity was compared with a measurement."}, "notes": ["By symmetry, the optical modes are 15Ag + 9Bg, seen in Raman spectra alone; and 8Au + 13Bu, seen in infrared spectra alone.", "Only a few kinds of bond are examined in naming a mode's motion, so it may also stretch others.", "The lines are at their harmonic, transverse frequencies. Stability away from Γ wasn't calculated. Intensities are areas, averaged over directions and for a mole of the formula as it's written. A relative one has the largest as 100, and is null where symmetry forbids the line. Brackets give the direction of the field that is absorbed. Only the main shares of the kinetic energy are given.", "The remaining notes are on the crystal's structure and ground state.", "The gap in r²SCAN+rVV10 is typically 20 to 30% too narrow, by our tests."], "caution": "Some of these results are doubtful; see the notes after them.", "structure": {"cell": {"a": 7.211, "b": 6.952, "c": 8.226, "beta": 106.59}, "sites": [["Li", "2e", 0.2213, 0.25, 0.3055], ["Ba", "2e", 0.745, 0.25, 0.4367], ["Ba", "2e", 0.7599, 0.25, 0.9398], ["Ga", "2e", 0.2234, 0.25, 0.8042], ["S", "2e", 0.3957, 0.25, 0.0847], ["S", "2e", 0.4018, 0.25, 0.6132], ["S", "4f", 0.0116, 0.0011, 0.7471]], "relaxed_in": "r²SCAN+rVV10", "starting_structure": "a calculated one from the Open Quantum Materials Database"}, "values": {"infrared_active_lines": 21, "strongest_line_cm-1": 362, "its_intensity_km_per_mol": 479, "total_intensity_km_per_mol": 3003, "highest_polar_longitudinal_frequency_cm-1": 448, "lines": [{"frequency_cm-1": 26, "symmetry": "Au (∥ b)", "relative_intensity": 29, "raman_active": false, "kinetic_energy": "S 68%, Ba 25%"}, {"frequency_cm-1": 42, "symmetry": "Bg", "relative_intensity": null, "raman_active": true, "kinetic_energy": "Ba 83%, S 17%"}, {"frequency_cm-1": 57, "symmetry": "Au (∥ b)", "relative_intensity": 0, "raman_active": false, "kinetic_energy": "Ba 92%"}, {"frequency_cm-1": 69, "symmetry": "Ag", "relative_intensity": null, "raman_active": true, "kinetic_energy": "Ba 85%"}, {"frequency_cm-1": 71, "symmetry": "Bg", "relative_intensity": null, "raman_active": true, "kinetic_energy": "Ba 92%"}, {"frequency_cm-1": 80, "symmetry": "Bu (⊥ b)", "relative_intensity": 1, "raman_active": false, "kinetic_energy": "Ba 98%"}, {"frequency_cm-1": 82, "symmetry": "Ag", "relative_intensity": null, "raman_active": true, "kinetic_energy": "Ba 95%"}, {"frequency_cm-1": 85, "symmetry": "Ag", "relative_intensity": null, "raman_active": true, "kinetic_energy": "Ba 74%, Ga 18%"}, {"frequency_cm-1": 97, "symmetry": "Ag", "relative_intensity": null, "raman_active": true, "kinetic_energy": "Ba 80%"}, {"frequency_cm-1": 97, "symmetry": "Bg", "relative_intensity": null, "raman_active": true, "kinetic_energy": "Ga 51%, S 46%", "motion": "shifts GaS₄ groups"}, {"frequency_cm-1": 102, "symmetry": "Au (∥ b)", "relative_intensity": 0, "raman_active": false, "kinetic_energy": "S 91%", "motion": "turns GaS₄ groups"}, {"frequency_cm-1": 103, "symmetry": "Bg", "relative_intensity": null, "raman_active": true, "kinetic_energy": "S 87%", "motion": "turns GaS₄ groups"}, {"frequency_cm-1": 108, "symmetry": "Bu (⊥ b)", "relative_intensity": 7, "raman_active": false, "kinetic_energy": "Ga 39%, Ba 32%, S 24%"}, {"frequency_cm-1": 113, "symmetry": "Ag", "relative_intensity": null, "raman_active": true, "kinetic_energy": "Ga 53%, S 31%", "motion": "shifts GaS₄ groups"}, {"frequency_cm-1": 120, "symmetry": "Bu (⊥ b)", "relative_intensity": 5, "raman_active": false, "kinetic_energy": "Ba 90%"}, {"frequency_cm-1": 127, "symmetry": "Bu (⊥ b)", "relative_intensity": 31, "raman_active": false, "kinetic_energy": "Ba 41%, Ga 32%, S 27%"}, {"frequency_cm-1": 133, "symmetry": "Ag", "relative_intensity": null, "raman_active": true, "kinetic_energy": "Ga 43%, S 27%, Ba 27%"}, {"frequency_cm-1": 137, "symmetry": "Au (∥ b)", "relative_intensity": 3, "raman_active": false, "kinetic_energy": "S 44%, Ga 43%", "motion": "bends GaS₄ groups"}, {"frequency_cm-1": 143, "symmetry": "Bg", "relative_intensity": null, "raman_active": true, "kinetic_energy": "S 79%"}, {"frequency_cm-1": 155, "symmetry": "Au (∥ b)", "relative_intensity": 0, "raman_active": false, "kinetic_energy": "S 100%", "motion": "bends GaS₄ groups"}, {"frequency_cm-1": 162, "symmetry": "Bu (⊥ b)", "relative_intensity": 43, "raman_active": false, "kinetic_energy": "S 85%", "motion": "turns GaS₄ groups"}, {"frequency_cm-1": 166, "symmetry": "Ag", "relative_intensity": null, "raman_active": true, "kinetic_energy": "S 82%", "motion": "turns GaS₄ groups"}, {"frequency_cm-1": 175, "symmetry": "Bg", "relative_intensity": null, "raman_active": true, "kinetic_energy": "S 95%"}, {"frequency_cm-1": 175, "symmetry": "Au (∥ b)", "relative_intensity": 59, "raman_active": false, "kinetic_energy": "S 90%"}, {"frequency_cm-1": 186, "symmetry": "Bg", "relative_intensity": null, "raman_active": true, "kinetic_energy": "S 95%", "motion": "bends GaS₄ groups"}, {"frequency_cm-1": 202, "symmetry": "Ag", "relative_intensity": null, "raman_active": true, "kinetic_energy": "S 91%", "motion": "bends GaS₄ groups"}, {"frequency_cm-1": 204, "symmetry": "Bu (⊥ b)", "relative_intensity": 39, "raman_active": false, "kinetic_energy": "S 80%", "motion": "bends GaS₄ groups"}, {"frequency_cm-1": 216, "symmetry": "Bu (⊥ b)", "relative_intensity": 52, "raman_active": false, "kinetic_energy": "S 72%, Ga 23%", "motion": "bends GaS₄ groups"}, {"frequency_cm-1": 219, "symmetry": "Ag", "relative_intensity": null, "raman_active": true, "kinetic_energy": "S 83%", "motion": "bends GaS₄ groups"}, {"frequency_cm-1": 226, "symmetry": "Ag", "relative_intensity": null, "raman_active": true, "kinetic_energy": "S 89%", "motion": "bends GaS₄ groups"}, {"frequency_cm-1": 238, "symmetry": "Bu (⊥ b)", "relative_intensity": 28, "raman_active": false, "kinetic_energy": "S 94%", "motion": "bends GaS₄ groups"}, {"frequency_cm-1": 297, "symmetry": "Ag", "relative_intensity": null, "raman_active": true, "kinetic_energy": "Li 85%"}, {"frequency_cm-1": 302, "symmetry": "Bu (⊥ b)", "relative_intensity": 28, "raman_active": false, "kinetic_energy": "Li 86%"}, {"frequency_cm-1": 306, "symmetry": "Au (∥ b)", "relative_intensity": 4, "raman_active": false, "kinetic_energy": "Li 46%, Ga 28%, S 26%"}, {"frequency_cm-1": 308, "symmetry": "Bg", "relative_intensity": null, "raman_active": true, "kinetic_energy": "Li 46%, Ga 27%, S 26%"}, {"frequency_cm-1": 312, "symmetry": "Bu (⊥ b)", "relative_intensity": 95, "raman_active": false, "kinetic_energy": "S 74%, Ga 19%", "motion": "stretches Ga–S antisymmetrically"}, {"frequency_cm-1": 319, "symmetry": "Ag", "relative_intensity": null, "raman_active": true, "kinetic_energy": "S 74%, Ga 22%", "motion": "stretches Ga–S antisymmetrically"}, {"frequency_cm-1": 322, "symmetry": "Ag", "relative_intensity": null, "raman_active": true, "kinetic_energy": "S 83%", "motion": "stretches Ga–S"}, {"frequency_cm-1": 323, "symmetry": "Bu (⊥ b)", "relative_intensity": 42, "raman_active": false, "kinetic_energy": "S 71%, Li 19%", "motion": "stretches Ga–S"}, {"frequency_cm-1": 346, "symmetry": "Bu (⊥ b)", "relative_intensity": 4, "raman_active": false, "kinetic_energy": "S 51%, Li 28%, Ga 19%", "motion": "stretches Ga–S antisymmetrically"}, {"frequency_cm-1": 356, "symmetry": "Ag", "relative_intensity": null, "raman_active": true, "kinetic_energy": "S 45%, Li 31%, Ga 23%", "motion": "stretches Ga–S antisymmetrically"}, {"frequency_cm-1": 361, "symmetry": "Bg", "relative_intensity": null, "raman_active": true, "kinetic_energy": "S 47%, Li 47%"}, {"frequency_cm-1": 362, "symmetry": "Au (∥ b)", "relative_intensity": 100, "raman_active": false, "kinetic_energy": "S 47%, Li 47%"}, {"frequency_cm-1": 411, "symmetry": "Ag", "relative_intensity": null, "raman_active": true, "kinetic_energy": "Li 53%, S 47%"}, {"frequency_cm-1": 424, "symmetry": "Bu (⊥ b)", "relative_intensity": 56, "raman_active": false, "kinetic_energy": "S 51%, Li 45%"}]}, "ground_state": {"method": "r²SCAN+rVV10", "program": "dft", "energy_above_hull_meV_per_atom": 0, "magnetic_order": "none"}, "notes_on_the_results": {"notes": ["The second strongest line, at 312 cm⁻¹, is 95% as strong as the strongest, so a small error could make them change places.", "The Born charges, as means over directions and each element's atoms, are 1.16 for Li, 2.64 for Ba, 2.46 for Ga and −2.23 for S. A line's dipole needn't follow from the mean Born charges, since their principal values run from −3.00 to −1.67 for S.", "The polar mode at 26 cm⁻¹ is so soft that a small error in the forces would move it far."]}, "run_times": {"this_property": ["r²SCAN+rVV10 finite-difference Γ-point phonons with their ground state (16 atoms, 40 k-points): 1.7 min on 16 vCPUs (AMD EPYC).", "r²SCAN DFPT permittivity and Born charges with their ground state (16 atoms, 40 k-points, further k-points of its own for the field's response): 49 s on 16 vCPUs (AMD EPYC).", "Together these used 41 vCPU-minutes."]}}